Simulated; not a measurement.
{"series": "MoO2Br2* + Al* → MoO2Br* + AlBr* on Mo(321)", "what_changes": "the layer that covers the face", "about": "These values are gathered from the members' own records, and the series may have further members that aren't given here. A pair of members is compared in the methods that have both. The methods disagree on it if two put it in opposite orders, each by more than any stated margin, and it's otherwise too close to tell if one is within that margin. Signs are counted likewise. A percentage is null where the mean size is within the margin. Agreement between methods doesn't show that they're right.", "quantities": [{"quantity": "the top above the reactants, in eV", "methods_and_checks": ["Plane-wave PAW DFT. rev-vdW-DF2 made the structures and vibrations, from starts that learned potentials proposed, and r²SCAN+rVV10, optB88-vdW and RPBE are single points on those structures. optB88-vdW is close kin to rev-vdW-DF2, so their agreement shows little. RPBE has no dispersion, so it binds large fragments too weakly, to the slab and to each other. A star marks what is adsorbed. Energies are electronic, with no zero-point energy unless they say so. PET-MAD ran with D3 dispersion. A covered cell keeps its whole layer, and no barrier to getting through that is counted. Against 15 barriers of small molecules on Ru, Rh, Ir and NiAl, derived from measurements (three are those of functionals that match molecular beams, one of them RPBE), the mean absolute error was 0.41 eV (46% of the mean size) in rev-vdW-DF2, 0.50 (55%) in r²SCAN+rVV10, 0.35 (39%) in optB88-vdW and 0.16 (18%) in RPBE. On average rev-vdW-DF2 put the 7 from the gas 0.56 eV (77%) too low, the 5 splittings on the surface 0.29 eV (31%) too low and the 3 recombinations 0.28 eV (22%) too high. In rev-vdW-DF2, 29 differences between them of over 0.2 eV (0.87 on average) were 58% off, and 86% had the right sign. So rev-vdW-DF2 missed our pass mark (0.2 eV and 25%, with differences under 50% off and 85% right in sign). RPBE met it. Trends between faces are barely tested. No measured case had a halogen, a precursor or a large ligand, or was on Mo or a silicide. That check is of clean faces. Among spectators only two values were checked, water's binding among O on Ru and CO's barrier to burning among O on Rh (with 0.44 of a layer, against the measured 0.5), and the mean absolute error was 0.18 eV (20% of the mean size) in rev-vdW-DF2, 0.33 (37%) in r²SCAN+rVV10, 0.18 (21%) in optB88-vdW and 0.27 (30%) in RPBE. These are too few for a pass."], "members": [{"member": "none", "rev-vdW-DF2": 0.66, "r²SCAN+rVV10": 0.63, "optB88-vdW": 0.68, "RPBE": 0.58}, {"member": "Al*, 6 in the cell, or 5.4 a nm²", "note": "Its own record lists doubts.", "rev-vdW-DF2": 0.32, "r²SCAN+rVV10": 0.4, "optB88-vdW": 0.3, "RPBE": 0.28}], "agreement": {"margin": 0.05, "all methods but RPBE": {"on_each_member's_sign": {"agree": 2, "disagree": 0}, "on_each_pair's_order": {"agree": 1, "disagree": 0}}, "all methods": {"on_each_member's_sign": {"agree": 2, "disagree": 0}, "on_each_pair's_order": {"agree": 1, "disagree": 0}}, "r²SCAN+rVV10 against rev-vdW-DF2": {"on_each_member's_sign": {"agree": 2, "disagree": 0}, "on_each_pair's_order": {"agree": 1, "disagree": 0}, "mean_difference": 0.025, "mean_absolute_difference_as_percent_of_the_mean_size": 11.2, "mean_absolute_difference_in_changes_between_members_as_percent_of_their_mean_size": 32.4}, "optB88-vdW against rev-vdW-DF2": {"on_each_member's_sign": {"agree": 2, "disagree": 0}, "on_each_pair's_order": {"agree": 1, "disagree": 0}, "mean_difference": 0.0, "mean_absolute_difference_as_percent_of_the_mean_size": 4.1, "mean_absolute_difference_in_changes_between_members_as_percent_of_their_mean_size": 11.8}, "RPBE against rev-vdW-DF2": {"on_each_member's_sign": {"agree": 2, "disagree": 0}, "on_each_pair's_order": {"agree": 1, "disagree": 0}, "mean_difference": -0.06, "mean_absolute_difference_as_percent_of_the_mean_size": 12.2, "mean_absolute_difference_in_changes_between_members_as_percent_of_their_mean_size": 11.8}}}]}